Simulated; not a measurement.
{"formula": "Sr(OH)Br", "space_group": "C2/m", "property": "spin–orbit splittings at the band edges", "method": {"name": "r²SCAN with spin–orbit coupling", "program": "dft", "known_error": "In our tests on 11 semiconductors with no atom heavier than tellurium, r²SCAN's split-off energies were typically 5% under the measured ones (in Carrier and Wei, arXiv:cond-mat/0403409), while its gaps are usually too narrow, and its spin splittings have had only one test against measurement (Sakano et al., arXiv:1205.3005)."}, "notes": ["The bands, and so the gap, were made self-consistent with spin–orbit coupling, with no atom moved.", "The crystal has an inversion, which with time reversal keeps every level twofold, so no band's spins are split.", "The remaining notes are on the crystal's structure and ground state.", "The gap in r²SCAN is typically 20 to 30% too narrow, by our tests."], "values": {"r²SCAN_gap_without_the_coupling_eV": 5.05, "r²SCAN_gap_with_the_coupling_eV": 4.99, "valence_top_at": "Γ", "conduction_bottom_at": "Γ", "valence_spin_splitting_meV": 0, "valence_spin_splitting_coefficient_α_eV_Å": 0, "conduction_spin_splitting_meV": 0, "conduction_spin_splitting_coefficient_α_eV_Å": 0}, "structure": {"cell": {"a": 11.072, "b": 4.3, "c": 7.292, "beta": 106.85}, "sites": [["Sr", "4i", 0.1999, 0, 0.2733], ["O", "4i", 0.3503, 0, 0.5986], ["H", "4i", 0.4402, 0, 0.618], ["Br", "4i", 0.1072, 0, 0.8191]], "relaxed_in": "r²SCAN", "starting_structure": "a calculated one from the Materials Project"}, "ground_state": {"method": "r²SCAN", "program": "dft", "energy_above_hull_meV_per_atom": 0, "magnetic_order": "none"}, "notes_on_the_results": {"notes": ["Without the coupling, neither edge is a threefold level that lies clear of the other bands, so no split-off energy is given."]}, "run_times": {"this_property": ["r²SCAN+SOC single point with band energies (8 atoms, 72 k-points, with a search for the band edges over many further k-points): 7 s on 16 vCPUs (AMD EPYC)."]}}